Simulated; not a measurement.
{"formula": "CePt4Ge12", "space_group": "Im-3", "property": "orbital make-up of the electronic states", "method": {"name": "r²SCAN, with Löwdin's projections of the states", "program": "our DFT code", "known_error": "In our tests on 61 crystals, our DFT code and VASP agreed within 0.05 eV on a centre and 1 point on a share nine times in ten, but another choice of orbitals often changes a share by 10 to 60% of itself, and typically moves a centre by 0.1 eV, or by 0.3 for an early metal's d and 0.7 for a metal's p."}, "notes": ["Our DFT code projects the states on free atoms' orbitals, made orthogonal by Löwdin's method, and our own script averages over energy, so counts and shares are approximate.", "A shell's centre is the mean energy of the middle 80% of its filled states, over all its element's atoms, and its marks are the means around their 10% and 90% points. Its count includes its share of the bonds, so a formally empty shell has one too.", "Energies are from the Fermi level, and states are counted down to −12 eV, or −17 for Ce 5d, Ge 4s and Ge 4p. A shell may have gaps between its marks, so its centre is a mean and needn't be a level. Weight in a distant band can pull a mark far out, and the centre too.", "Densities of states are of both spins, and are converged to about 5%, except beside narrow peaks and in dips. Those at the Fermi level are averaged over about 0.1 eV, so beside a steep edge they take in its tail.", "The rest of the states lies in shells that aren't named, such as most elements' outer s, or in no orbital, as between the atoms. Most metals' empty p shells aren't projected on, so their neighbours' counts and shares take in part of that weight.", "The d shell of Ce is wide enough to take in part of the neighbours' states, so its weight in the filled states and at the Fermi level can be too high.", "These states are calculated without spin–orbit coupling, which would split Ce 4f and Pt 5d.", "The remaining notes are on the crystal's structure and ground state.", "r²SCAN leaves the 4f electron of trivalent Ce at the Fermi level, which can make an insulator a metal. A partly filled 4f shell has several states in r²SCAN, and a calculation can end in one that is up to 0.1 eV per atom above the lowest.", "r²SCAN can give a metal moments that are too large, or that the real one lacks, and can choose the wrong order."], "structure": {"cell": {"a": 8.645}, "sites": [["Ce", "2a", 0, 0, 0], ["Pt", "8c", 0.25, 0.25, 0.25], ["Ge", "24g", 0, 0.1499, 0.3546]], "relaxed_in": "r²SCAN", "starting_structure": "a calculated one from the Materials Project"}, "values": {"filled_shells": {"Ce 5d": {"electrons_per_atom": 2.0, "centre_eV": -2.86, "lower_mark_eV": -8.5, "upper_mark_eV": -0.4}, "Ce 4f": {"electrons_per_atom": 1.2, "centre_eV": -0.45, "lower_mark_eV": -1.5, "upper_mark_eV": -0.1}, "Pt 5d": {"electrons_per_atom": 8.9, "centre_eV": -3.88, "lower_mark_eV": -6.0, "upper_mark_eV": -2.1}, "Ge 4s": {"electrons_per_atom": 1.5, "centre_eV": -8.24, "lower_mark_eV": -11.2, "upper_mark_eV": -2.7}, "Ge 4p": {"electrons_per_atom": 2.6, "centre_eV": -3.24, "lower_mark_eV": -8.2, "upper_mark_eV": -0.5}}, "states_at_the_fermi_level_per_eV_per_atom": 0.6, "mean_states_per_eV_per_atom_in_ranges_from_the_fermi_level": {"−1.5 to 0 eV": 0.59, "−0.3 to 0 eV": 0.58, "0 to 0.3 eV": 0.45, "0 to 1.5 eV": 0.53}, "shares_at_the_fermi_level_percent": {"Ge 4p": 68, "Ce 4f": 13, "Pt 5d": 6, "Ge 4s": 5, "Ce 5d": 4, "the rest": 4}, "states_at_the_fermi_level_per_eV_per_atom_of_its_element": {"Ce 5d": 0.42, "Ce 4f": 1.27, "Pt 5d": 0.15, "Ge 4s": 0.039, "Ge 4p": 0.58}}, "ground_state": {"method": "r²SCAN", "program": "our DFT code", "energy_above_hull_meV_per_atom": 16, "magnetic_order": "antiferromagnetic"}, "notes_on_the_results": {"notes": ["Within 1.5 eV of the Fermi level the density of states, per eV and atom and averaged over about 0.1 eV, is highest (1.50) at +1.45 eV. Within 1.5 eV of the Fermi level it is lowest (0.054) at +1.10 eV."]}, "run_times": {"this_property": ["Our DFT code, r²SCAN single point with density of states, with its SCF unconverged (34 atoms, 75 k-points, 600-point k-mesh for the density of states, spin-polarised): 6.5 min on 16 vCPUs (AMD EPYC).", "Our DFT code, r²SCAN single point with density of states (34 atoms, 75 k-points, 600-point k-mesh for the density of states, spin-polarised): 21 min on 32 vCPUs (AMD EPYC).", "Together these used 13 vCPU-hours."]}}